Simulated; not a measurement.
{"title": "Selective deposition: the packing of a layer of pyrrole on amorphous SiO₂ with 4.1 OH per nm²", "series": [{"series": "Selective deposition: a layer of pyrrole on each surface", "what_changes": "the surface"}, {"series": "Selective deposition: a layer of each inhibitor on amorphous SiO₂ with 4.1 OH per nm²", "what_changes": "the inhibitor"}], "layer": "a layer of C₄H₄N from pyrrole, held by N–Si bonds, in place of some of the face's OH", "equation": "pyrrole + OH* → C₄H₄N* + H₂O", "notation": "A star marks what is bound to the surface.", "method": {"slab": "The slab was cut from a glass that the learned potential PET-MAD-S 1.6 quenched from the melt, and that r²SCAN+rVV10 relaxed to zero stress. Its lower part is held, and the cut bonds there are capped with H or OH. That potential chose which silanols to condense, and annealed the top, and r²SCAN+rVV10 then chose among several forms. For this record DFT relaxed all but the 34 held atoms of the slab's 101 (Si₂₉H₁₂O₆₀), in a periodic cell of 12.05 by 12.04 Å at 91° (1.45 nm²) that is 27.5 Å high.", "dft": "Plane-wave PAW DFT, with a cutoff of 540 eV (around which the plane waves fade out), the Γ point alone, Gaussian smearing of 0.01 eV and a dipole correction. Each gas is one molecule in a box, at the same cutoff. Structures were converged on r²SCAN+rVV10's own forces, nearly always to 0.04 eV/Å, and to 0.1 unless a doubt says otherwise, by our optimiser, in which a learned potential only chooses the next point. Each energy is then a single point with a search for lower electronic states, magnetic ones included. The values in HSE06-D3(BJ), optB88-vdW, rev-vdW-DF2 and ωB97M-V are such single points on r²SCAN+rVV10's structures, and not those methods' own minima or saddles.", "form": "Its form is the product of a first reaction on the clean face: condensation of its N–H with the face's O–H group.", "search": "Molecules were added one at a time, from 405 starts in all, which the potential PET-MAD (PET-MAD-S 1.6, learned from r²SCAN without spin), with D3(BJ) added, relaxed and ranked. In that search each took the lowest site that was left, and the earlier ones kept theirs, though DFT may have preferred other sites at each coverage. The best were also annealed from 450 K with a second learned potential. At each listed coverage DFT took a few steps from the best few of each search, and relaxed the lowest. A lower packing may exist."}, "known_errors": ["This method's transition states missed our check against measurements: r²SCAN+rVV10 put 18 of 19, mostly of small molecules on silicon and metals, lower against the gas than experiments do, and was off by 0.38 eV on average (76% of their mean size, or 3.7 decades in a rate at 250 °C), and rev-vdW-DF2 by 0.30 eV (59%). A second check judged r²SCAN+rVV10's mean errors by pass marks that we fixed beforehand. Its measurements are mostly of small molecules, and its desorptions mostly of weakly bound ones, near 200 K. The 55 free-energy barriers to desorption from metals were 22% off, mostly too high, which passes, but is no better than guessing one value for all (rev-vdW-DF2 was 30% off, mostly too low, and misses). Without Au and Ag r²SCAN+rVV10's error is 32%, which would miss. The 31 on bare oxides and graphite were 18% off, which passes (rev-vdW-DF2 was 29% off, and misses). The 20 prefactors of desorption were 1.5 decades off, mostly too high, which only just passes, but is no better than guessing one value for all. The 16 free-energy barriers to a first reaction on metals were 26% off, mostly too low, which misses (rev-vdW-DF2 was 26% off, mostly too low, and misses). The 14 free-energy barriers to a layer's decomposition on metals were 51% off, mostly too high, which misses, and is no better than guessing one value for all (rev-vdW-DF2 was 50% off, and misses). The worst was four times too high, in a perfect layer that left its fragments no free site, and 3 more layers gave no value. The 10 chances that a precursor reacts at a collision were 4.2 decades off, too high in 8, which misses, and is no better than guessing one value for all (rev-vdW-DF2 was 4.0 decades off, too high in 8, and misses). About half of those references are our estimates from the dose that saturates a face, whereas the calculation is for its best site. The 12 chances that H₂ or CH₄ reacts at a collision with a metal were 1.6 decades off, too high in 12, which passes (rev-vdW-DF2 was 1.0 decades off, too high in 10, and passes). The 43 full layers' densities were 27% off, which misses. On metals the outcome was right for 42 of 43 molecules that react on heating, and 18 of 27 that leave whole, which misses. Another 5 of its slowest cases hadn't ended. No rate was checked for a precursor of Mo, Ru or Hf, on a native oxide, or for any precursor on a layer.", "Of 30 random early layers that were searched again, twice as hard and from another seed, 28 (nine on conductors) were compared in r²SCAN+rVV10, as the other two had since been given another form. The full layer's count changed in 10 (36%), by one molecule in seven and by two in three, so its density is rough. At the same coverage the mean energy of adding moved by 0.05 eV on average (4% of its mean size), either way. The first molecule's moved by over 0.1 eV in five, and by 0.69 eV (32%) at most.", "This is one patch of 1.5 nm² of one glass, whose sites differ from each other and from other patches'. It has strained small rings, and hollows about 5 Å deep.", "Every molecule takes one form, that of the first on the clean face, and counts only if it lies about as close to the face as that. Later reactions, such as further bonds to the face or cross-links, are left out, as are the barriers to adding each molecule. The cell holds a whole number of molecules, so the density comes in steps of 0.69 per nm². A real layer has disorder and gaps that so small a cell can't show.", "Energies are electronic ones, extrapolated to no smearing, with no zero-point, thermal or entropy terms and no spin–orbit coupling. They hold for this slab and coverage, and the slab's size wasn't varied for this case.", "These are calculated steps on ideal slabs, and no forecast of whether or where a film grows, even where the methods agree. A rule that we built on such steps called 22 of 50 published cases of selective deposition rightly (44%), where always saying “no selectivity” gets 25.", "The SiO₂ slab isn't in its lowest form. The values here count from the slab as it was prepared, unless they say otherwise."], "coverages": {"about": "An energy of adding is the equation's, for each molecule that was added since the row before, and is negative where that is favourable. Heights are those of each molecule's top atom above the clean face's four highest heavy atoms. The hidden share and the widest opening (a circle's diameter) are of the molecules' van der Waals spheres, seen from straight above. The spacing is the mean distance to the nearest molecule's foot. Charges are Bader's, for each molecule's largest fragment. All but the energies are r²SCAN+rVV10's.", "in_order": [{"molecules": 0, "per_nm2": 0.0, "protons_on_the_face": {"O–H": 6}, "dipole_e_Å": -0.49, "levels_from_the_vacuum_eV": {"highest_filled": -8.16, "lowest_empty": -1.93}}, {"molecules": 1, "per_nm2": 0.7, "energy_of_adding_eV": {"r²SCAN+rVV10": 0.33, "rev-vdW-DF2": 0.31, "optB88-vdW": 0.23, "HSE06-D3(BJ)": 0.24, "ωB97M-V": 0.29}, "bonds_to_the_face": {"N–Si": {"for_each_molecule": 1.0, "mean_Å": 1.73}}, "heights_Å": [2.2], "spacing_Å": 12.0, "hidden_share": 0.17, "widest_opening_Å": 10.9, "charge_e": -0.79, "protons_on_the_face": {"O–H": 5}, "dipole_e_Å": -0.67, "levels_from_the_vacuum_eV": {"highest_filled": -6.21, "lowest_empty": -2.11}}, {"molecules": 2, "per_nm2": 1.4, "bonds_to_the_face": {"N–Si": {"for_each_molecule": 1.0, "mean_Å": 1.73}}, "heights_Å": [2.4, 2.7], "spacing_Å": 6.4, "hidden_share": 0.3, "widest_opening_Å": 7.0, "charge_e": -0.78, "protons_on_the_face": {"O–H": 4}, "dipole_e_Å": -0.43, "levels_from_the_vacuum_eV": {"highest_filled": -5.89, "lowest_empty": -1.8}}, {"molecules": 3, "per_nm2": 2.1, "bonds_to_the_face": {"N–Si": {"for_each_molecule": 1.0, "mean_Å": 1.73}}, "heights_Å": [2.4, 2.7, 3.3], "spacing_Å": 4.8, "hidden_share": 0.42, "widest_opening_Å": 6.9, "charge_e": -0.79, "protons_on_the_face": {"O–H": 3}, "dipole_e_Å": -0.45, "levels_from_the_vacuum_eV": {"highest_filled": -5.42, "lowest_empty": -1.8}}, {"molecules": 4, "per_nm2": 2.8, "is": "the full layer", "bonds_to_the_face": {"N–Si": {"for_each_molecule": 1.0, "mean_Å": 1.72}}, "heights_Å": [2.1, 2.5, 3.3, 3.3], "spacing_Å": 4.2, "hidden_share": 0.57, "widest_opening_Å": 4.4, "charge_e": -0.8, "protons_on_the_face": {"O–H": 2}, "dipole_e_Å": -0.48, "levels_from_the_vacuum_eV": {"highest_filled": -5.27, "lowest_empty": -1.83}}, {"molecules": 5, "per_nm2": 3.4, "is": "one more than the full layer", "bonds_to_the_face": {"N–Si": {"for_each_molecule": 1.0, "mean_Å": 1.73}}, "heights_Å": [1.8, 2.3, 3.0, 3.1, 3.3], "spacing_Å": 4.1, "hidden_share": 0.7, "widest_opening_Å": 3.0, "charge_e": -0.79, "protons_on_the_face": {"O–H": 1}, "dipole_e_Å": -0.35, "levels_from_the_vacuum_eV": {"highest_filled": -5.12, "lowest_empty": -1.69}}]}, "full_layer": {"criterion": "By our own criterion the layer is full once further molecules would each gain over 0.6 eV less than the first, on average. That includes 0.1 eV, as its first molecule lies deeper than in the separate calculation on the clean face. The rest is the least limit that we use.", "molecules": 4, "per_nm2": 2.8, "count_by_each_method_among_the_listed_coverages": {"r²SCAN+rVV10": 4, "rev-vdW-DF2": 4, "optB88-vdW": 4, "HSE06-D3(BJ)": 4, "ωB97M-V": 4}}, "values": [{"quantity": "the energy of adding the first molecule", "eV": {"r²SCAN+rVV10": 0.33, "rev-vdW-DF2": 0.31, "optB88-vdW": 0.23, "HSE06-D3(BJ)": 0.24, "ωB97M-V": 0.29}, "agreement": "The slab's 5 methods with dispersion agree on the sign, and span 0.10 eV, or 30% of r²SCAN+rVV10's value."}, {"quantity": "the mean energy of adding a molecule, up to the full layer", "eV": {"r²SCAN+rVV10": 0.54, "rev-vdW-DF2": 0.51, "optB88-vdW": 0.41, "HSE06-D3(BJ)": 0.45, "ωB97M-V": 0.45}, "agreement": "The slab's 5 methods with dispersion agree on the sign, and span 0.13 eV, or 24% of r²SCAN+rVV10's value."}], "structure": {"about": "The full layer as r²SCAN+rVV10 relaxed it, in Å, without the hydrogens on carbon. The vacuum lies along +z.", "cell_in_the_plane": [[12.05, 0.0], [-0.18, 12.04]], "molecules": ["C 11.60 0.55 18.13; C 12.65 -0.11 17.44; C 12.35 -0.06 16.11; N 11.15 0.62 15.94; C 10.70 0.99 17.20", "C 5.47 7.09 17.11; C 4.95 6.14 16.18; C 5.95 5.87 15.28; N 7.07 6.61 15.61; C 6.76 7.36 16.74", "C 8.10 4.24 17.86; C 6.82 3.76 18.22; C 6.39 2.92 17.23; N 7.38 2.86 16.25; C 8.42 3.68 16.65", "C 13.64 4.35 17.48; C 13.28 3.30 16.59; C 12.46 3.84 15.64; N 12.30 5.20 15.90; C 13.04 5.49 17.04"], "atoms_of_the_face_that_they_are_bonded_to": "Si 10.26 0.65 14.46; Si 8.47 6.83 14.63; Si 7.37 1.91 14.83; Si 11.42 6.33 14.95"}, "notes_on_the_results": {"doubts": ["By r²SCAN+rVV10 this form wouldn't be taken up in 100 s at 100 Pa and then stay for a second, between 100 and 300 °C, so the layer may not form.", "At 200 °C, with the inhibitor at 100 Pa and what it gives off at 0.1 Pa, this layer's free energy is about 1.1 eV a cell above that of the clean face, by r²SCAN+rVV10 and a lone molecule's thermal terms. So it would fill only with more of the inhibitor, or less of that gas."]}, "run_times": ["search for a layer's packing with the learned potential PET-MAD and D3(BJ), 6 runs (110 to 155 atoms): 234 to 457 s each on 32 vCPUs (AMD EPYC, Intel Xeon).", "r²SCAN+rVV10 relaxation, with the learned potential PET-MAD choosing the steps, 3 runs (101 to 122 atoms): 23 to 75 s each on 16 vCPUs (AMD EPYC).", "r²SCAN+rVV10 single point, with a search for lower electronic states, 8 runs (101 to 136 atoms): 46 to 288 s each on 16 vCPUs (AMD EPYC, Intel Xeon).", "anneals by molecular dynamics, and relaxations with a learned potential, and not DFT, 5 runs (108 to 136 atoms): 34 to 153 s each on one shared H100.", "r²SCAN+rVV10 start of a relaxation, with the learned potential PET-MAD choosing the steps, 25 runs (108 to 136 atoms): 29 to 199 s each on 16 vCPUs (AMD EPYC, Intel Xeon).", "r²SCAN+rVV10 relaxation of a molecule in the DFT code, with the learned potential PET-MAD choosing the steps, 2 runs (3 to 10 atoms): 15 to 24 s each on 8 vCPUs (AMD EPYC).", "r²SCAN+rVV10 single point of a molecule in the DFT code, with a search for lower electronic states, 2 runs (3 to 10 atoms): 35 to 41 s each on 8 vCPUs (AMD EPYC, Intel Xeon).", "search for a layer's weakest molecule with the learned potential PET-MAD and D3(BJ) (137 atoms): 77 s on 16 vCPUs (Intel Xeon).", "rev-vdW-DF2 single point, with a search for lower electronic states, 6 runs (101 to 136 atoms): 35 to 105 s each on 16 vCPUs (AMD EPYC, Intel Xeon).", "optB88-vdW single point, with a search for lower electronic states, 6 runs (101 to 136 atoms): 28 to 176 s each on 16 vCPUs (AMD EPYC, Intel Xeon).", "HSE06-D3(BJ) single point, with a search for lower electronic states (101 atoms): 16 s on one H200.", "ωB97M-V single point, with a search for lower electronic states (101 atoms): 29 s on one H200.", "HSE06-D3(BJ) single point, with a search for lower electronic states, 5 runs (108 to 136 atoms): 156 to 723 s each on 16 vCPUs (AMD EPYC, Intel Xeon).", "ωB97M-V single point, with a search for lower electronic states, 5 runs (108 to 136 atoms): 480 to 699 s each on 16 vCPUs (AMD EPYC, Intel Xeon).", "rev-vdW-DF2 single point of a molecule in the DFT code, with a search for lower electronic states, 2 runs (3 to 10 atoms): 13 to 49 s each on 8 vCPUs (Intel Xeon).", "optB88-vdW single point of a molecule in the DFT code, with a search for lower electronic states, 2 runs (3 to 10 atoms): 16 to 21 s each on 8 vCPUs (AMD EPYC, Intel Xeon).", "HSE06-D3(BJ) single point of a molecule in the DFT code, with a search for lower electronic states, 2 runs (3 to 10 atoms): 12 to 54 s each on 8 vCPUs (Intel Xeon).", "ωB97M-V single point of a molecule in the DFT code, with a search for lower electronic states, 2 runs (3 to 10 atoms): 46 to 185 s each on 8 vCPUs (Intel Xeon)."]}